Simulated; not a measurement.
{"material": "amorphous SiO₂/largely crystalline HfO₂ with an oxide layer of 75% La and 25% Sn", "family": "dipole layers between amorphous silica and largely crystalline hafnia", "design": {"dopant": "Sn", "codopant": "La", "share": 75}, "added_cations_1e14_per_cm2": {"La": 5.44, "Sn": 1.81}, "method": "Learned potentials made this structure. NEP89 quenched the two films, and PET-MAD relaxed them, and then, with every mass set to 25 u, melted the middle of the stack at 5000 K, held it at 3200 K for 4.5 ps, cooled it to 1400 K in 9 ps and then to 100 K, and relaxed it. r²SCAN at 500 eV (PAW, Γ point, dipole correction) then relaxed it for up to 12 steps, towards 0.12 eV/Å. Atoms tagged 0 stayed where the potentials put them, and those tagged 2 moved as one body. The undoped stacks' and crystalline oxides' values were calculated beforehand in the DFT code, with the same PAW files. A threshold shift is the vacuum step of a blank, which is the same stack with a layer of HfO₂, less this stack's.", "check_against_measurements": "This method missed its check: for six elements, differences between mean shifts were 0.32 V off, where 0.25 was allowed and predicting no change gives 0.44. That supports a large change's direction, and not its size. The other quantities are unchecked. No measured shift was compared for Sn.", "limits": "There is no silicon channel, gate metal or fixed charge, and the layer was put at the interface by hand. The potentials have no explicit long-range electrostatics. PET-MAD's energies favour large dipoles more than r²SCAN's do, so it probably exaggerates differences between layers. The slab's free faces can set its gap. The melt's height is fixed by an assumed volume for each oxide, which the added thickness mostly repeats.", "note": "This is one small glass. Its step scatters from glass to glass by 0.6 to 1.2 V, depending on the layer, so only the mean of many is a prediction. A state's shares are as the DFT code divides it among the atoms, and another division would give other shares.", "zero_of_the_shifts": "The blank only adds HfO₂ to HfO₂, which should shift nothing, yet its vacuum step lies 0.26 ± 0.05 V from that of the stack with no layer, for an unknown cause. So the zero of these shifts is unsure by about that much, and those from the blank were mostly more negative than the measured ones.", "threshold_shift_of_all_cells_V": {"mean": -0.511, "standard_error": 0.065, "cells": 123, "mean_from_the_stack_with_no_layer": -0.237}, "r2SCAN": {"vacuum_step_hafnia_less_silica_eV": -1.218, "slab_gap_eV": 4.202, "highest_filled_state_shares": {"O": 0.95, "Si": 0.0, "Hf": 0.05, "La": 0.0, "Sn": 0.0}, "lowest_empty_state_shares": {"O": 0.55, "Si": 0.02, "Hf": 0.1, "La": 0.14, "Sn": 0.2}, "threshold_shift_V": 0.268, "largest_force_left_eV_per_angstrom": 0.092, "dopants": {"La": {"effective_coordination_number": 5.8, "oxygen_bond_angstrom": 2.451, "share_of_its_oxygens_on_Si": 0.4, "share_of_its_oxygens_on_Hf": 0.67}, "Sn": {"effective_coordination_number": 5.54, "oxygen_bond_angstrom": 2.066, "share_of_its_oxygens_on_Si": 0.11, "share_of_its_oxygens_on_Hf": 0.67}}, "Si_O_Si_bridges": 41, "oxygens_on_one_Si": 14, "O_O_bonds": 0}, "structure_from_the_learned_potentials": {"cell_angstrom": [10.5, 10.5, 29.0], "elements": "O O O O Si O O Si O O O Si O O Si O O Si O O O O O O O O O O Si O Si O Si O O Si O Si O O O O Si O Si O O Si O O Si Si Si O O Si O O O O O Si Si O Si Si O Si Si Si O O O O O O O O O O Hf Hf Hf Hf Hf O Hf O O Hf Hf O O O O O O O O Hf O O O Hf Hf O Hf O O Hf Hf O Hf O O Hf O O O O O O Hf O O Hf Hf Hf O O Hf Hf Hf O Hf O O O O O O O O O O O La O La O Sn La O La O O O O Sn La O O O O La", "tags": "010000101011000010001100101101100111011101101010101010001111111000110110212121212221211122121222221122121221111222212111122112112111222211111221111111111111111111111", "positions_angstrom": [[1.927, 1.31, 7.453], [10.17, 7.365, 14.059], [3.949, 4.829, 5.682], [0.362, 1.265, 5.332], [1.901, 1.433, 5.82], [4.692, 8.739, 5.198], [7.652, 7.082, 13.507], [2.369, 4.428, 5.812], [1.3, 2.943, 14.268], [0.579, 6.617, 7.256], [9.561, 6.012, 11.858], [4.571, 3.086, 15.526], [9.398, 4.539, 7.033], [5.057, 4.369, 7.883], [8.849, 8.543, 5.878], [2.846, 0.21, 5.306], [0.713, 9.496, 11.85], [0.757, 1.27, 8.57], [10.086, 7.746, 5.157], [2.122, 8.178, 5.677], [9.052, 4.949, 14.247], [8.605, 3.975, 10.59], [7.41, 8.107, 5.245], [7.438, 3.297, 8.258], [7.128, 1.821, 10.366], [5.612, 6.641, 6.492], [4.651, 8.08, 9.47], [3.755, 5.829, 9.842], [5.364, 5.053, 6.452], [0.908, 4.253, 11.35], [4.5, 4.447, 9.422], [6.166, 9.104, 7.316], [8.04, 3.655, 6.781], [3.275, 3.432, 9.795], [10.434, 5.312, 9.32], [8.527, 8.519, 9.023], [9.86, 1.13, 7.765], [2.627, 2.358, 13.525], [8.768, 1.479, 15.103], [0.862, 2.461, 9.632], [2.357, 2.89, 5.259], [8.099, 10.112, 9.173], [9.091, 6.324, 13.394], [6.804, 4.389, 5.971], [1.917, 3.148, 10.665], [1.598, 4.3, 7.268], [1.993, 7.982, 9.997], [5.981, 8.136, 6.008], [9.639, 2.092, 12.786], [1.528, 5.65, 5.057], [6.934, 0.238, 10.111], [9.491, 1.085, 6.178], [7.29, 3.346, 9.863], [8.904, 10.156, 5.726], [3.611, 9.394, 7.504], [0.962, 7.053, 5.739], [5.515, 4.214, 16.186], [9.928, 8.356, 9.83], [7.423, 7.65, 9.81], [1.03, 10.4, 9.392], [5.899, 4.164, 10.256], [0.152, 8.287, 15.331], [3.44, 7.351, 10.3], [8.875, 8.168, 7.452], [4.966, 9.235, 8.395], [0.256, 5.11, 7.771], [3.812, 7.593, 11.848], [9.971, 4.849, 10.795], [3.306, 9.262, 5.904], [0.785, 9.076, 10.288], [5.481, 10.45, 9.381], [8.444, 2.309, 5.958], [2.587, 6.435, 23.881], [2.528, 0.227, 20.286], [2.583, 1.186, 23.884], [0.309, 9.809, 14.742], [6.085, 8.876, 23.939], [6.488, 2.66, 19.461], [4.332, 1.226, 21.929], [5.486, 1.695, 15.435], [9.586, 5.064, 22.409], [4.335, 2.479, 23.513], [0.836, 7.728, 23.511], [9.8, 3.116, 14.468], [7.834, 7.728, 23.511], [9.486, 7.738, 19.895], [0.641, 6.459, 19.812], [9.594, 10.442, 20.283], [7.834, 1.228, 21.928], [0.835, 2.478, 23.512], [9.553, 3.914, 18.159], [2.586, 8.876, 23.943], [3.062, 10.056, 16.562], [0.837, 3.95, 22.123], [0.831, 1.227, 21.927], [2.586, 3.627, 23.941], [9.584, 6.432, 23.881], [7.832, 6.478, 21.926], [4.693, 9.142, 14.007], [2.792, 8.141, 17.42], [6.083, 6.435, 23.881], [9.585, 3.624, 23.934], [0.691, 5.154, 18.222], [2.588, 10.314, 22.414], [0.826, 1.142, 19.802], [6.085, 1.186, 23.884], [6.085, 5.064, 22.41], [5.545, 0.419, 17.672], [5.891, 6.309, 18.128], [9.623, 9.154, 18.461], [5.774, 9.074, 18.803], [7.835, 9.201, 22.123], [6.085, 10.315, 22.413], [9.586, 8.872, 23.934], [6.086, 3.626, 23.938], [7.708, 6.634, 19.764], [4.333, 6.476, 21.924], [6.082, 7.744, 20.305], [8.139, 5.377, 18.051], [2.536, 5.546, 20.182], [7.618, 8.285, 18.284], [4.335, 3.949, 22.124], [4.335, 7.726, 23.511], [9.536, 5.231, 20.25], [1.94, 2.572, 18.897], [7.836, 2.479, 23.512], [6.3, 4.272, 18.116], [7.89, 1.326, 19.84], [4.335, 9.199, 22.124], [3.905, 8.296, 19.167], [2.573, 4.33, 17.989], [4.495, 6.34, 19.705], [9.587, 10.314, 22.411], [0.839, 9.2, 22.125], [2.586, 5.064, 22.411], [7.835, 3.951, 22.122], [6.185, 0.037, 20.226], [2.774, 0.856, 14.102], [9.598, 2.486, 19.56], [1.091, 8.043, 18.536], [3.225, 6.204, 17.651], [9.586, 1.182, 23.884], [0.834, 6.475, 21.927], [4.344, 4.105, 18.885], [7.009, 9.875, 15.548], [8.277, 0.304, 18.116], [6.242, 7.894, 11.757], [9.559, 8.245, 16.528], [9.119, 0.066, 13.102], [7.063, 10.044, 11.593], [7.364, 1.149, 16.51], [7.072, 7.392, 16.154], [1.68, 7.826, 15.645], [2.516, 9.058, 13.438], [2.482, 2.294, 11.915], [5.07, 8.399, 16.829], [10.438, 3.177, 16.521], [3.917, 3.26, 14.027], [4.931, 10.139, 15.713], [4.295, 1.682, 19.58], [0.517, 0.136, 18.073], [3.245, 2.979, 16.528], [6.22, 5.185, 20.295], [7.774, 2.987, 17.278], [1.426, 1.197, 16.228]]}, "structure_after_r2SCAN": {"cell_angstrom": [10.5, 10.5, 29.0], "elements": "O O O O Si O O Si O O O Si O O Si O O Si O O O O O O O O O O Si O Si O Si O O Si O Si O O O O Si O Si O O Si O O Si Si Si O O Si O O O O O Si Si O Si Si O Si Si Si O O O O O O O O O O Hf Hf Hf Hf Hf O Hf O O Hf Hf O O O O O O O O Hf O O O Hf Hf O Hf O O Hf Hf O Hf O O Hf O O O O O O Hf O O Hf Hf Hf O O Hf Hf Hf O Hf O O O O O O O O O O O La O La O Sn La O La O O O O Sn La O O O O La", "tags": "010000101011000010001100101101100111011101101010101010001111111000110110212121212221211122121222221122121221111222212111122112112111222211111221111111111111111111111", "positions_angstrom": [[1.927, 1.31, 7.453], [10.227, 7.098, 13.858], [3.949, 4.829, 5.682], [0.362, 1.265, 5.332], [1.901, 1.433, 5.82], [4.692, 8.739, 5.198], [7.68, 6.652, 13.478], [2.369, 4.428, 5.812], [1.58, 2.664, 14.19], [0.579, 6.617, 7.256], [9.57, 5.848, 11.743], [4.895, 2.543, 15.314], [9.398, 4.539, 7.033], [5.057, 4.369, 7.883], [8.849, 8.543, 5.878], [2.846, 0.21, 5.306], [0.922, 9.318, 11.793], [0.757, 1.27, 8.57], [10.086, 7.746, 5.157], [2.122, 8.178, 5.677], [9.266, 4.62, 14.137], [8.669, 3.797, 10.554], [7.41, 8.107, 5.245], [7.438, 3.297, 8.258], [7.087, 1.757, 10.358], [5.612, 6.641, 6.492], [4.697, 7.994, 9.378], [3.714, 5.743, 9.73], [5.364, 5.053, 6.452], [0.977, 4.137, 11.368], [4.52, 4.382, 9.407], [6.166, 9.104, 7.316], [8.04, 3.655, 6.781], [3.321, 3.346, 9.766], [10.495, 5.237, 9.324], [8.54, 8.495, 9.029], [9.86, 1.13, 7.765], [2.844, 2.039, 13.384], [9.038, 1.097, 14.888], [0.867, 2.459, 9.615], [2.357, 2.89, 5.259], [8.085, 10.081, 9.151], [9.158, 6.003, 13.29], [6.804, 4.389, 5.971], [1.98, 3.046, 10.647], [1.598, 4.3, 7.268], [2.046, 7.934, 9.807], [5.981, 8.136, 6.008], [9.955, 1.807, 12.636], [1.528, 5.65, 5.057], [6.937, 0.169, 10.133], [9.491, 1.085, 6.178], [7.295, 3.27, 9.858], [8.904, 10.156, 5.726], [3.611, 9.394, 7.504], [0.962, 7.053, 5.739], [5.854, 3.652, 15.983], [9.953, 8.371, 9.833], [7.469, 7.601, 9.815], [1.05, 10.398, 9.386], [5.918, 4.118, 10.253], [0.333, 7.842, 15.173], [3.466, 7.268, 10.154], [8.875, 8.168, 7.452], [4.966, 9.235, 8.395], [0.256, 5.11, 7.771], [3.826, 7.429, 11.71], [10.034, 4.67, 10.75], [3.306, 9.262, 5.904], [0.874, 9.016, 10.206], [5.462, 10.4, 9.432], [8.444, 2.309, 5.958], [2.901, 5.771, 23.637], [2.835, -0.401, 20.047], [2.897, 0.522, 23.64], [0.513, 9.397, 14.704], [6.399, 8.212, 23.696], [6.776, 2.048, 19.278], [4.646, 0.562, 21.686], [5.788, 1.146, 15.228], [9.9, 4.4, 22.166], [4.649, 1.815, 23.27], [1.15, 7.064, 23.268], [10.073, 2.783, 14.325], [8.148, 7.064, 23.268], [9.793, 7.101, 19.69], [0.953, 5.854, 19.58], [9.896, 9.809, 20.049], [8.148, 0.564, 21.685], [1.15, 1.814, 23.269], [9.841, 3.352, 18.03], [2.9, 8.212, 23.7], [3.327, 9.411, 16.174], [1.151, 3.286, 21.88], [1.145, 0.563, 21.684], [2.9, 2.963, 23.698], [9.898, 5.768, 23.638], [8.146, 5.814, 21.683], [4.982, 8.736, 13.741], [3.057, 7.529, 17.145], [6.398, 5.771, 23.638], [9.9, 2.96, 23.691], [0.989, 4.569, 18.007], [2.902, 9.65, 22.171], [1.137, 0.522, 19.56], [6.399, 0.522, 23.64], [6.399, 4.4, 22.167], [5.789, -0.178, 17.474], [6.148, 5.712, 17.909], [9.92, 8.549, 18.279], [6.045, 8.463, 18.595], [8.149, 8.537, 21.88], [6.399, 9.651, 22.17], [9.9, 8.208, 23.691], [6.4, 2.962, 23.695], [7.994, 6.05, 19.566], [4.647, 5.812, 21.681], [6.34, 7.125, 20.101], [8.419, 4.812, 17.844], [2.838, 4.916, 19.931], [7.891, 7.706, 18.133], [4.649, 3.285, 21.88], [4.649, 7.062, 23.268], [9.856, 4.584, 20.009], [2.226, 1.943, 18.625], [8.15, 1.815, 23.268], [6.59, 3.67, 17.933], [8.189, 0.717, 19.603], [4.649, 8.535, 21.881], [4.171, 7.655, 18.903], [2.864, 3.742, 17.744], [4.778, 5.732, 19.48], [9.901, 9.65, 22.168], [1.153, 8.536, 21.881], [2.9, 4.4, 22.168], [8.149, 3.287, 21.879], [6.499, -0.593, 19.994], [2.94, 0.509, 13.889], [9.902, 1.857, 19.368], [1.395, 7.432, 18.317], [3.484, 5.596, 17.319], [9.9, 0.518, 23.641], [1.148, 5.811, 21.683], [4.629, 3.514, 18.651], [7.328, 9.361, 15.318], [8.58, -0.281, 17.871], [6.265, 7.763, 11.804], [9.785, 7.662, 16.385], [9.345, -0.24, 12.905], [7.14, 9.944, 11.585], [7.686, 0.603, 16.28], [7.368, 6.711, 16.01], [1.835, 7.274, 15.422], [2.691, 8.723, 13.369], [2.584, 2.096, 11.795], [5.378, 7.813, 16.586], [10.708, 2.645, 16.376], [4.229, 2.82, 13.838], [5.267, 9.581, 15.514], [4.595, 1.085, 19.362], [0.832, -0.493, 17.85], [3.581, 2.393, 16.315], [6.532, 4.564, 20.052], [8.069, 2.397, 17.135], [1.681, 0.708, 16.045]]}, "run_times": ["melt and quench of 2 cells with the learned potential PET-MAD, 64 runs (165 atoms): 2,073 to 5,273 s each on 4 vCPUs (AMD EPYC, Intel Xeon).", "r²SCAN relaxation, 128 runs (165 atoms): 131 to 2,076 s each on 16 vCPUs (AMD EPYC, Intel Xeon).", "HSE06 single point, 4 runs (165 atoms): 405 to 463 s each on 16 vCPUs (AMD EPYC)."]}